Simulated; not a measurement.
{"formula": "Ca2AgSb2", "space_group": "C2/m", "property": "relaxed structure and formation energy", "method": {"name": "r²SCAN+rVV10", "program": "dft"}, "notes": ["A learned potential took the relaxation's first steps, and DFT finished it. No distortion of lower symmetry was looked for, except any that an order of spins or orbitals brings, so the crystal may be unstable against one.", "The values with spin–orbit coupling rest on a further run, with no atom moved. All the others leave it out.", "The hull is built from a list of measured and predicted phases of these elements, in the same method. Most of those were relaxed by a learned potential and then loosely by DFT, which in a few left the potential's cell as it was.", "In our tests the cohesive energies of 22 transition metals missed by 0.4 eV per atom on average, and a compound carries its elements' errors in proportion.", "The states at the Fermi level are averaged over about 0.1 eV.", "A label such as Ca1 counts that element's sites, in the structure's order.", "The formation energy is relative to fcc Ca, fcc Ag and rhombohedral Sb.", "Our list of phases has no other structure of this formula, so none was compared."], "structure": {"cell": {"a": 11.814, "b": 4.581, "c": 10.951, "beta": 114.44}, "sites": [["Ca", "4i", 0.0157, 0, 0.3472], ["Ca", "4i", 0.1725, 0, 0.1014], ["Ag", "4i", 0.3063, 0, 0.6621], ["Sb", "4i", 0.3376, 0, 0.4054], ["Sb", "4i", 0.4563, 0, 0.1164]], "relaxed_in": "r²SCAN+rVV10", "before_relaxation": {"source": "a calculated one from the Alexandria database", "space_group": "C2/m", "cell": {"a": 11.929, "b": 4.622, "c": 11.079, "beta": 114.59}, "sites": [["Ca", "4i", 0.0153, 0, 0.3455], ["Ca", "4i", 0.1725, 0, 0.1018], ["Ag", "4i", 0.3059, 0, 0.6624], ["Sb", "4i", 0.3394, 0, 0.407], ["Sb", "4i", 0.4557, 0, 0.1163]]}}, "values": {"formation_energy_eV_per_atom": -0.819, "energy_above_hull_meV_per_atom": 100, "cohesive_energy_eV_per_atom": 3.46, "band_gap_eV": 0.0, "states_at_fermi_level_per_eV_per_atom": 0.08, "unenhanced_sommerfeld_coefficient_mJ_per_K2_per_mol_of_atoms": 0.2, "density_g_per_cm3": 5.31, "volume_Å3_per_atom": 26.98, "magnetic_order": "none", "formation_energy_with_spin_orbit_eV_per_atom": -0.819, "band_gap_with_spin_orbit_eV": 0.0, "states_at_fermi_level_with_spin_orbit_per_eV_per_atom": 0.09, "dimensions_of_bonding": 3, "is_polar": false, "nearest_neighbours_Å": {"Ag–Sb": 2.76, "Ca–Sb": 3.08, "Ca–Ag": 3.14}, "neighbours": {"Ca1": "4 Ag (2 at 3.14, 1 at 3.73 and 1 at 3.76 Å), 7 Sb at 3.26 to 3.59 Å and 2 Ca at 3.52 and 3.85 Å", "Ca2": "6 Sb at 3.08 to 3.48 Å, 2 Ag at 3.39 Å and 2 Ca at 3.75 and 3.85 Å", "Ag": "4 Sb (2 at 2.76, 1 at 2.85 and 1 at 2.98 Å) and 6 Ca at 3.14 to 3.76 Å", "Sb1": "3 Ag (2 at 2.76 and 1 at 2.98 Å), 6 Ca at 3.08 to 3.59 Å and 1 Sb at 3.53 Å", "Sb2": "1 Ag at 2.85 Å, 1 Sb at 3.12 Å and 7 Ca at 3.20 to 3.48 Å"}, "shortest_distances_of_other_pairs_Å": {"Ag–Ag": 3.96}, "lowest_mixture_of_other_formulas": [{"formula": "CaAgSb", "space_group": "P-62m", "share_of_atoms": 0.6, "formation_energy_eV_per_atom": -0.805, "structure_is_by_analogy": true}, {"formula": "CaSb", "space_group": "P-62m", "share_of_atoms": 0.4, "formation_energy_eV_per_atom": -1.09, "structure_is_by_analogy": true}], "energy_above_that_mixture_meV_per_atom": 100}, "notes_on_the_results": {"notes": ["The CaAgSb in the mixture lies 8 meV per atom below a measured form, which is in space group Pnma (COD 1509165).", "No moments survive from a start with parallel spins.", "It has no gap, as the valence and conduction bands overlap, by at least 0.39 eV.", "With spin–orbit coupling it has no gap, as the valence and conduction bands overlap by at least 0.37 eV. Without it there is none, as they overlap by at least 0.39 eV. The two overlaps come from different k-points, so a change in them needn't all be the coupling's."], "on_the_method": {"known_error": "On compounds with a large volume per atom in our tests, it missed measured formation enthalpies by 0.06 eV per atom and volumes by 1.7% on average. Its competing phases and elements may have used any of our builds. Put on one zero, their energies agreed within 0.13 meV per atom in nine of ten, but about one magnetic run in fifty ended in another state."}}, "run_times": {"relaxation_and_ground_state": ["The learned potential PET-MAD, first guess at the structure, which DFT may not use (10 atoms): 19 s on 4 vCPUs (AMD EPYC).", "r²SCAN+rVV10 single point, 2 runs (10 atoms): 15 s (40 k-points, spin-polarised) and 18 s (128 k-points, light settings) on 4 vCPUs (Intel Xeon).", "r²SCAN+rVV10 single point, 2 runs (10 atoms): 6 s (128 k-points, spin-polarised, light settings) and 8 s (384 k-points) on 16 vCPUs (AMD EPYC).", "r²SCAN+rVV10 relaxation (10 atoms, 144 k-points, 6 steps): 10 s on 16 vCPUs (AMD EPYC).", "r²SCAN+rVV10 single point with band energies, 3 runs (10 atoms, 200 k-points): from 5 s (bands at 15 k-points) to 38 s (bands at 254 k-points) on 16 vCPUs, summing to 57 s.", "r²SCAN+rVV10 single point with density of states (10 atoms, 100 k-points, 800-point k-mesh for the density of states): 9 s on 16 vCPUs (AMD EPYC).", "r²SCAN+rVV10+SOC single point with density of states (10 atoms, 100 k-points, 800-point k-mesh for the density of states): 31 s on 16 vCPUs (AMD EPYC).", "r²SCAN+rVV10+SOC single point with band energies (10 atoms, 100 k-points, bands at 13 k-points): 15 s on 16 vCPUs (Intel Xeon).", "Together these used 40 vCPU-minutes."]}}